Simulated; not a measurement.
{"formula": "Ba3Au3Zn2", "space_group": "Cmcm", "property": "Mössbauer parameters", "of": {"nucleus": "197Au"}, "method": {"name": "r²SCAN", "program": "dft", "known_error": "Those of linear gold(I) were 11 to 38% too small, and those of square-planar gold(III) up to 1.9 mm/s off, most of all where the measured one is near zero."}, "notes": ["Spin–orbit coupling is left out, which can move the gradients at and beside Au. In our tests it moved some heavy elements' by next to nothing, and Bi's in Bi₂Se₃ by over half.", "The line was fitted to shifts from −1.47 to +2.45 mm/s, so one outside that range may be further off."], "values": {"sites": {"Au1": {"isomer_shift_mm_per_s": null, "quadrupole_splitting_mm_per_s": -2.84, "Vzz_1e21_V_per_m2": -25.7, "asymmetry": 0.51, "Vzz_axis": "along c"}, "Au2": {"isomer_shift_mm_per_s": null, "quadrupole_splitting_mm_per_s": 2.63, "Vzz_1e21_V_per_m2": 24.8, "asymmetry": 0.02, "Vzz_axis": "at 85° to its shortest bond (to Zn)"}}}, "structure": {"cell": {"a": 4.625, "b": 12.026, "c": 17.039}, "sites": [["Ba", "4c", 0, 0.0824, 0.25], ["Ba", "8f", 0, 0.3741, 0.092], ["Au", "4c", 0, 0.7815, 0.25], ["Au", "8f", 0, 0.0924, 0.0559], ["Zn", "8f", 0, 0.334, 0.6134]], "relaxed_in": "r²SCAN", "starting_structure": "a calculated one from the Alexandria database"}, "ground_state": {"method": "r²SCAN", "program": "dft", "energy_above_hull_meV_per_atom": 26, "magnetic_order": "none"}, "notes_on_the_results": {"notes": ["The parameters are for atoms at rest. Velocities are for the γ ray of 77.3 keV. The splitting has the sign of eQVzz, for the ground level's tabulated quadrupole moment Q of +547 mb (Stone, IAEA, INDC(NDS)-0833, 2021). A site's number counts its element's sites in the structure's order.", "At Au1 the isomer shift comes out as +5.97 mm/s.", "At Au2 the isomer shift comes out as +6.02 mm/s.", "By Löwdin's projections in the DFT code, Au1's d orbitals hold 9.74 electrons, and dxy + dx²−y² − (dxz + dyz)/2 − dz² is +0.01, with z along the axis of Vzz; Au2's d orbitals hold 9.73 electrons, and dxy + dx²−y² − (dxz + dyz)/2 − dz² is 0.00, with z along the axis of Vzz. These counts move charge from anions to cations, so they compare only between sites with like neighbours, and to about 0.03 electron. A positive imbalance makes Vzz more positive, but uneven p orbitals, which aren't counted, often outweigh it.", "The isomer shift is against a source in Pt, from the density at the nucleus by a straight line that is fitted to the measured shifts of 12 sites. It misses those by nearly a fifth of their range, so the shift isn't given as a value."]}, "run_times": {"this_property": ["r²SCAN single point with electric field gradients (16 atoms, 480 k-points): 64 s on 4 vCPUs (AMD EPYC).", "r²SCAN single point with electric field gradients on a coarser k-mesh as a check (16 atoms, 192 k-points): 70 s on 4 vCPUs (Intel Xeon).", "r²SCAN single point (16 atoms, 192 k-points): 32 s on 16 vCPUs (AMD EPYC).", "Together these used 17 vCPU-minutes."]}}